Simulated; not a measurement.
{"formula": "CaAuF5", "space_group": "P-1", "property": "effective masses", "method": {"name": "r²SCAN without spin–orbit coupling or phonons, as the bare bands' conductivity masses, averaged over each edge's carriers at 300 K", "program": "The DFT code and BoltzTraP2 26.3.1"}, "notes": ["A carrier's mass is the harmonic mean over directions.", "The distance to the next band is the least at one k-point, among the states within 0.1 eV of the edge.", "Spin–orbit coupling on its heavy atoms can change the masses markedly.", "Values are capped at 50 mₑ. A heavier mass is only rough, and the interpolation's noise can make it far too light.", "Coordinates of k are in the reciprocal axes of the conventional cell.", "The remaining notes are on the crystal's structure and ground state.", "In our tests on compounds of Rh, Ir, Pd, Pt or Au with oxygen or a halogen, the gap in r²SCAN was typically 30 to 50% narrower than HSE06's, which may itself be too wide.", "With spin–orbit coupling a gap in r²SCAN is usually too narrow, so it needn't be nearer the real one than the gap without."], "caution": "Some of these results are doubtful; see the notes after them.", "structure": {"cell": {"a": 4.29, "b": 5.083, "c": 5.957, "alpha": 93.4, "beta": 101.71, "gamma": 109.5}, "sites": [["Ca", "1a", 0, 0, 0], ["Au", "1g", 0, 0.5, 0.5], ["F", "1d", 0.5, 0, 0], ["F", "2i", 0.1045, 0.3839, 0.7992], ["F", "2i", 0.2023, 0.2574, 0.3706]], "relaxed_in": "r²SCAN", "starting_structure": "a calculated one, made by putting other elements into a structure from the Materials Project or the Crystallography Open Database and relaxing it with the learned potential PET-OMat"}, "values": {"electron_mass_mₑ": 7.3, "electron_masses_by_direction_mₑ": {"at 5° from [01−1]": 3.4, "at 14° from [011]": 9.9, "at 5° from the normal to the bc plane": "over 50"}, "electron_density_of_states_mass_mₑ": 11, "effective_density_of_conduction_states_at_300_K_per_cm3": 9.2e+20, "conduction_bottom_at": "Γ", "distance_to_the_next_conduction_band_eV": 2.96, "hole_mass_mₑ": 6.8, "hole_masses_by_direction_mₑ": {"at 13° from [01−1]": 3.5, "at 8° from [1−1−1]": 9.8, "at 24° from the normal to the bc plane": 19}, "hole_density_of_states_mass_mₑ": 11, "effective_density_of_valence_states_at_300_K_per_cm3": 9.1e+20, "valence_top_at": "zone-boundary point k = (0, 0, 0.5)", "distance_to_the_next_valence_band_eV": 0.02}, "ground_state": {"method": "r²SCAN", "program": "dft", "energy_above_hull_meV_per_atom": 68, "magnetic_order": "none"}, "notes_on_the_results": {"notes": ["Electrons, whose edge lies at Γ: 3.41 mₑ at 5° from [01−1], 9.90 at 14° from [011] and 69 at 5° from the normal to the bc plane, with a harmonic mean of 7.34. Their density-of-states mass, with all bands and valleys, is 11.0 mₑ. At the edge's own wavevector, the next band lies 2.96 eV higher. Among the states within 0.1 eV of the edge, that vertical distance is no smaller."], "on_the_method": {"known_error": "We have no test on bands as narrow as its electrons' and holes', whose masses depend strongly on the functional, and whose real carriers often hop as small polarons."}}, "run_times": {"this_property": ["r²SCAN single point with band energies, 4 runs (7 atoms, 80 k-points): from 8 s (bands at 244 k-points) to 12 s (bands at 320 k-points) on 16 vCPUs (AMD EPYC), summing to 39 s.", "r²SCAN single point with band energies (7 atoms, 80 k-points, bands at 1 k-point): 8 s on 4 vCPUs (AMD EPYC).", "BoltzTraP2, band interpolation and Boltzmann transport (7 atoms, 7 bands, 506 irreducible k-points): 9 s on 4 vCPUs (AMD EPYC).", "Together these used 12 vCPU-minutes."]}}